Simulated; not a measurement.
{"formula": "Cr2RuIr5", "space_group": "Amm2", "property": "Mössbauer parameters", "of": {"nucleus": "99Ru"}, "method": {"name": "r²SCAN", "program": "dft", "known_error": "In our tests its isomer shifts missed 11 measured ones by 0.06 mm/s on average, of a range of 1.9."}, "notes": ["The parameters are for atoms at rest. Velocities are for the γ ray of 89.4 keV. The coupling is eQVzz, for the excited level's tabulated quadrupole moment Q of +231 mb (Stone, IAEA, INDC(NDS)-0833, 2021).", "The hyperfine field rests on the calculated magnetic order, leaves out its orbital and dipolar parts, which can be as large, and isn't given as a value. In our tests on two oxides, with parallel spins, it was 0.9 and 2.9 times the measured one.", "The isomer shift is against Ru metal, from the density at the nucleus by a straight line that is fitted to the measured shifts of 11 sites. Four of those are complex ions, which we calculated in salts of our own choice. We haven't compared this nucleus's calculated couplings with measured ones.", "Spin–orbit coupling is left out, which can move the gradients at and beside Ir. In our tests it moved some heavy elements' by next to nothing, and Bi's in Bi₂Se₃ by over half.", "The gradients are those of the magnetic state, whose order, uneven filling of the orbitals or slight distortion can give a site a gradient or an asymmetry that the structure's symmetry forbids.", "Where the asymmetry is near 1, the signs and Vzz's axis say little.", "The remaining notes are on the crystal's structure and ground state.", "r²SCAN puts the magnetic metals Cr, Fe and Co too low in energy beside many of their compounds, so one that has been made can seem unstable, most of all where that element is among its competing phases.", "The magnetic orders were compared without spin–orbit coupling, which is strong on Ru, and can change which is lowest.", "r²SCAN can give a metal moments that are too large, or that the real one lacks, and can choose the wrong order."], "values": {"sites": {"Ru": {"isomer_shift_mm_per_s": -0.08, "quadrupole_coupling_mm_per_s": 0.14, "Vzz_1e21_V_per_m2": 1.79, "asymmetry": 0.99, "contact_hyperfine_field_T": null}}}, "structure": {"cell": {"a": 4.303, "b": 5.406, "c": 9.364}, "sites": [["Cr", "2a", 0, 0, 0], ["Cr", "2b", 0.5, 0, 0.3329], ["Ru", "2a", 0, 0, 0.4989], ["Ir", "2b", 0.5, 0, 0.8346], ["Ir", "4d", 0, 0.2482, 0.251], ["Ir", "4e", 0.5, 0.2486, 0.0821]], "relaxed_in": "r²SCAN", "starting_structure": "a calculated one from the Open Quantum Materials Database"}, "ground_state": {"method": "r²SCAN", "program": "dft", "energy_above_hull_meV_per_atom": 26, "magnetic_order": "ferrimagnetic"}, "notes_on_the_results": {"notes": ["At Ru the asymmetry is so near 1 that the quadrupole coupling and Vzz have no sign.", "At Ru the calculation gives a contact hyperfine field of −3.5 T, counted as positive along the crystal's net spin moment.", "By Löwdin's projections, Ru's d orbitals hold 7.22 electrons, and dxy + dx²−y² − (dxz + dyz)/2 − dz² is +0.02, with z along the axis of Vzz. These counts move charge from anions to cations, so they compare only between sites with like neighbours, and to about 0.03 electron. A positive imbalance makes Vzz more positive, but uneven p orbitals, which aren't counted, often outweigh it."]}, "run_times": {"this_property": ["r²SCAN single point with electric field gradients, 2 runs (8 atoms, spin-polarised): 2.0 min (1,728 k-points) and 3.3 min (3,510 k-points) on 16 vCPUs (AMD EPYC).", "r²SCAN single point (8 atoms, 864 k-points, spin-polarised): 84 s on 16 vCPUs (AMD EPYC).", "Together these used 1.8 vCPU-hours."]}}